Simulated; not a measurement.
{"formula": "VPt9Ga2", "space_group": "P4/mmm", "property": "electric field gradients and quadrupole couplings", "method": {"name": "r²SCAN", "program": "dft", "known_error": "These runs use the DFT code's usual PAW data, as the ground state did."}, "notes": ["The gradients are for atoms at rest. Vzz is the tensor's principal value of largest size. A coupling is the size of eQVzz/h, for the isotope's tabulated quadrupole moment Q (Stone, IAEA, INDC(NDS)-0833, 2021). A site's number counts its element's sites in the structure's order.", "Spin–orbit coupling is left out, which can move the gradients at and beside Pt. In our tests it moved some heavy elements' by next to nothing, and Bi's in Bi₂Se₃ by over half.", "The gradients are those of the magnetic state, whose order, uneven filling of the orbitals or slight distortion can give a site a gradient or an asymmetry that the structure's symmetry forbids. Where it makes a site's atoms differ, the largest is given. An NQR line leaves out the hyperfine field of that order, which would split it.", "The remaining notes are on the crystal's structure and ground state.", "r²SCAN can give a metal moments that are too large, or that the real one lacks, and can choose the wrong order."], "caution": "Some of these results are doubtful; see the notes after them.", "structure": {"cell": {"a": 3.903, "c": 11.713}, "sites": [["V", "1a", 0, 0, 0], ["Pt", "1c", 0.5, 0.5, 0], ["Pt", "2e", 0, 0.5, 0.5], ["Pt", "2h", 0.5, 0.5, 0.3317], ["Pt", "4i", 0, 0.5, 0.1629], ["Ga", "2g", 0, 0, 0.3362]], "relaxed_in": "r²SCAN", "starting_structure": "a calculated one, made by putting other elements into a structure from the Materials Project or the Crystallography Open Database and relaxing it with the learned potential PET-OMat"}, "values": {"sites": {"V": {"Vzz_1e21_V_per_m2": -2.84, "asymmetry": 0.0, "isotope": "51V", "quadrupole_coupling_size_MHz": 3.57, "highest_NQR_line_MHz": 0.766}, "Pt1": {"Vzz_1e21_V_per_m2": -7.49, "asymmetry": 0.0, "Vzz_axis": "along c"}, "Pt2": {"Vzz_1e21_V_per_m2": -15.0, "asymmetry": 0.14, "Vzz_axis": "at right angles to c"}, "Pt3": {"Vzz_1e21_V_per_m2": -12.9, "asymmetry": 0.0, "Vzz_axis": "along c"}, "Pt4": {"Vzz_1e21_V_per_m2": -10.6, "asymmetry": 0.02, "Vzz_axis": "at right angles to c"}, "Ga": {"Vzz_1e21_V_per_m2": 0.34, "asymmetry": 0.0, "isotope": "69Ga", "quadrupole_coupling_size_MHz": 1.39, "highest_NQR_line_MHz": 0.695}}}, "ground_state": {"method": "r²SCAN", "program": "dft", "energy_above_hull_meV_per_atom": 0, "magnetic_order": "ferromagnetic", "kind_of_order_is_decided_in_this_method": false}, "notes_on_the_results": {"notes": ["By Löwdin's projections in the DFT code, Pt2's d orbitals hold 8.97 electrons, and dxy + dx²−y² − (dxz + dyz)/2 − dz² is +0.04, with z along the axis of Vzz; Pt3's d orbitals hold 8.97 electrons, and dxy + dx²−y² − (dxz + dyz)/2 − dz² is +0.05, with z along the axis of Vzz; Pt4's d orbitals hold 8.95 electrons, and dxy + dx²−y² − (dxz + dyz)/2 − dz² is +0.04, with z along the axis of Vzz. These counts move charge from anions to cations, so they compare only between sites with like neighbours, and to about 0.03 electron. A positive imbalance makes Vzz more positive, but uneven p orbitals, which aren't counted, often outweigh it.", "The gradient at Pt1, Pt2, Pt3 and Pt4 is what is left of large parts that cancel.", "At V and Ga, a coarser mesh of k-points may change the gradient by up to a quarter, or by 0.04 × 10²¹ V/m² where it is small.", "We haven't compared a gradient at Pt1, Pt2, Pt3 and Pt4 with measurement, so the known error doesn't cover it.", "The remaining notes are on the crystal's structure and ground state.", "The magnetic order is undecided, since the lowest states are too close to rank with confidence."]}, "run_times": {"this_property": ["r²SCAN single point with electric field gradients (12 atoms, 1,024 k-points, spin-polarised): 78 s on 16 vCPUs (Intel Xeon).", "r²SCAN single point with electric field gradients on a coarser k-mesh as a check (12 atoms, 486 k-points, spin-polarised): 2.0 min on 4 vCPUs (Intel Xeon).", "r²SCAN single point (12 atoms, 648 k-points, spin-polarised): 44 s on 16 vCPUs (AMD EPYC).", "Together these used 40 vCPU-minutes."]}}